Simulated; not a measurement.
{"formula": "Cd2OS", "space_group": "Cmc2_1", "property": "infrared spectrum", "method": {"name": "r²SCAN, from the harmonic vibrations at Γ and the Born charges", "program": "dft", "known_error": "In our tests of r²SCAN on 200 measured infrared and Raman lines of 41 crystals, half of the frequencies were within 1.6% and nine in ten within 7%, soft ones worst, but no intensity was compared with a measurement."}, "notes": ["By symmetry, the optical modes are 4A2, seen in Raman spectra alone; and 7A1 + 3B1 + 7B2, seen in both Raman and infrared spectra.", "Only a few kinds of bond are examined in naming a mode's motion, so it may also stretch others.", "The lines are at their harmonic, transverse frequencies. Stability away from Γ wasn't calculated. Intensities are areas, averaged over directions and for a mole of the formula as it's written. A relative one has the largest as 100, and is null where symmetry forbids the line. Brackets give the direction of the field that is absorbed. Only the main shares of the kinetic energy are given.", "The remaining notes are on the crystal's structure and ground state.", "The gap of an oxide of Zn, Cd, In or tetravalent Sn in r²SCAN is often half the real one."], "caution": "Some of these results are doubtful; see the notes after them.", "values": {"infrared_active_lines": 17, "strongest_line_cm-1": 190, "its_intensity_km_per_mol": 308, "total_intensity_km_per_mol": 2002, "highest_polar_longitudinal_frequency_cm-1": 512, "lines": [{"frequency_cm-1": 46, "symmetry": "A1 (∥ c)", "relative_intensity": 0, "raman_active": true, "kinetic_energy": "Cd 90%"}, {"frequency_cm-1": 50, "symmetry": "A2", "relative_intensity": null, "raman_active": true, "kinetic_energy": "Cd 89%"}, {"frequency_cm-1": 55, "symmetry": "A2", "relative_intensity": null, "raman_active": true, "kinetic_energy": "Cd 87%"}, {"frequency_cm-1": 72, "symmetry": "B2 (∥ b)", "relative_intensity": 1, "raman_active": true, "kinetic_energy": "Cd 91%"}, {"frequency_cm-1": 76, "symmetry": "B1 (∥ a)", "relative_intensity": 0, "raman_active": true, "kinetic_energy": "Cd 91%"}, {"frequency_cm-1": 95, "symmetry": "A1 (∥ c)", "relative_intensity": 0, "raman_active": true, "kinetic_energy": "Cd 93%"}, {"frequency_cm-1": 128, "symmetry": "B2 (∥ b)", "relative_intensity": 3, "raman_active": true, "kinetic_energy": "Cd 96%"}, {"frequency_cm-1": 144, "symmetry": "A1 (∥ c)", "relative_intensity": 0, "raman_active": true, "kinetic_energy": "Cd 91%"}, {"frequency_cm-1": 165, "symmetry": "B2 (∥ b)", "relative_intensity": 9, "raman_active": true, "kinetic_energy": "Cd 94%"}, {"frequency_cm-1": 190, "symmetry": "B1 (∥ a)", "relative_intensity": 100, "raman_active": true, "kinetic_energy": "S 84%, Cd 16%"}, {"frequency_cm-1": 198, "symmetry": "A1 (∥ c)", "relative_intensity": 78, "raman_active": true, "kinetic_energy": "S 82%, Cd 17%"}, {"frequency_cm-1": 200, "symmetry": "A2", "relative_intensity": null, "raman_active": true, "kinetic_energy": "S 84%"}, {"frequency_cm-1": 211, "symmetry": "B2 (∥ b)", "relative_intensity": 74, "raman_active": true, "kinetic_energy": "S 83%, Cd 15%"}, {"frequency_cm-1": 252, "symmetry": "A1 (∥ c)", "relative_intensity": 25, "raman_active": true, "kinetic_energy": "S 78%, Cd 18%"}, {"frequency_cm-1": 257, "symmetry": "B2 (∥ b)", "relative_intensity": 22, "raman_active": true, "kinetic_energy": "S 87%"}, {"frequency_cm-1": 296, "symmetry": "A2", "relative_intensity": null, "raman_active": true, "kinetic_energy": "O 84%", "motion": "stretches Cd–O"}, {"frequency_cm-1": 301, "symmetry": "B1 (∥ a)", "relative_intensity": 97, "raman_active": true, "kinetic_energy": "O 89%", "motion": "stretches Cd–O"}, {"frequency_cm-1": 386, "symmetry": "A1 (∥ c)", "relative_intensity": 85, "raman_active": true, "kinetic_energy": "O 88%", "motion": "stretches Cd–O"}, {"frequency_cm-1": 412, "symmetry": "B2 (∥ b)", "relative_intensity": 50, "raman_active": true, "kinetic_energy": "O 89%", "motion": "stretches Cd–O"}, {"frequency_cm-1": 465, "symmetry": "A1 (∥ c)", "relative_intensity": 14, "raman_active": true, "kinetic_energy": "O 92%", "motion": "stretches Cd–O"}, {"frequency_cm-1": 466, "symmetry": "B2 (∥ b)", "relative_intensity": 91, "raman_active": true, "kinetic_energy": "O 93%", "motion": "stretches Cd–O"}]}, "structure": {"cell": {"a": 3.66, "b": 13.643, "c": 6.087}, "sites": [["Cd", "4a", 0, 0.0644, 0], ["Cd", "4a", 0, 0.3306, 0.0594], ["O", "4a", 0, 0.0795, 0.6419], ["S", "4a", 0, 0.3188, 0.6351]], "relaxed_in": "r²SCAN", "starting_structure": "a calculated one from the Open Quantum Materials Database"}, "ground_state": {"method": "r²SCAN", "program": "dft", "energy_above_hull_meV_per_atom": 94, "magnetic_order": "none"}, "notes_on_the_results": {"notes": ["The second strongest line, at 301 cm⁻¹, is 97% as strong as the strongest, so a small error could make them change places.", "The Born charges, as means over directions and each element's atoms, are 2.43 for Cd, −2.51 for O and −2.36 for S.", "The remaining notes are on the crystal's structure and ground state.", "Another structure of this formula, one from Alexandria in space group I-42d, lies 22 meV per atom below the crystal."]}, "run_times": {"this_property": ["r²SCAN DFPT Γ-point phonons, permittivity and Born charges with their ground state (8 atoms, 240 k-points, further k-points of its own for the field's response): 2.1 min on 16 vCPUs (Intel Xeon)."]}}